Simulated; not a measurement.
{"material": "amorphous Ca₀.₇Si₀.₃O₁.₃ on InP", "family": "amorphous insulators on silicon, germanium and other cubic channels", "design": {"channel": "InP", "host": "Ca", "guest": "Si", "share": 0.3, "nitrogen": 0}, "what": "band alignment of amorphous Ca₀.₇Si₀.₃O₁.₃ and InP(001), as the mean of 10 stacks", "method": "A stack is periodic, with two abrupt interfaces on InP(001), and has no native oxide, interlayer or hydrogen. No fixed charge is added. Both of the channel's faces end in In. The insulator has just enough extra anions to take the electrons of the faces' cut bonds. The insulator was melted and quenched between the faces by the learned potential PET-MAD, with every mass set to 25 u, under restraints that keep the channel whole, its back bonds free of anions, the anions apart and the film unpolarised. Then r²SCAN relaxed it for up to about eight steps at one k-point, with the channel's inner planes held, and lined up the two sides by the potentials at their atoms. The insulator's edges are medians over 6 cells of the glass alone, which PET-MAD quenched and r²SCAN relaxed. They are from PBE0 with 1/ε∞ of exact exchange, in one snapshot of PET-MAD's zero-point and 300 K vibrations. The channel's edges are HSE06's at r²SCAN's lattice, with the valence edge raised as spin–orbit coupling raises r²SCAN's. The code is our DFT code, but for the channel's lattice and spin–orbit shift and the glass's ε∞, which are VASP's. VASP is version 6.6.1, in our patched build r9 for the channel, and our patched build r10 for the permittivity. Stacks and cells of the glass are tested by their structures, with limits of our own, and those that fail are left out of the means. A stack fails if no chain of bonds leads through its insulator, if it holds a molecule of N₂, or if it partly crystallised. A cell of the glass fails for either of the last two reasons, and also counts as partly crystallised if neighbouring cations' bond-order vectors q₆ overlap by over 0.5 on average. One with a bond between two anions is also run in r²SCAN on 2×2×2 k-points, and fails unless it has a gap of at least 0.5 eV there. Any that fail several tests are counted under only one. The method's own check against measurements was made without these tests. PET-MAD gives forces in two ways, as the gradient of its energy and by a quicker direct prediction, which needn't agree with it. The glass alone was quenched with the gradient. The stacks, and the glasses in the method's own check against measurements, were quenched with the direct forces. On average, the middles of the stacks' films are 85% as dense as the glass. The optical permittivity is from r²SCAN in VASP.", "check_against_measurements": {"summary": "This method failed its check, against internal photoemission from one group on 12 channels and photoemission from seven groups on silicon. Between channels, a change in the insulator's conduction edge over the channel's valence edge was 0.68 eV off (root mean square), where 0.5 was allowed and predicting no change gives 0.70. A change of insulator was 0.69 eV off for electrons, against 0.64, and 0.87 for holes, against 0.92. Without silica, both were about twice as far off as predicting no change. Against internal photoemission, the conduction edges of insulators other than silica lay 0.5 eV too low on silicon, on average, and 0.5 eV too high on germanium. Barriers for holes were 0.7 eV too high on average, and Al₂O₃'s and HfO₂'s on silicon 0.9 to 2.3 eV too high. Nine of the alloy channels weren't compared, SiGe among them. The channel's gap, which the barrier for electrons subtracts, is unchecked, as are the density, the permittivity and the bonds.", "properties": {}}, "caveats": ["The potential feels no long-range field, and it sets where the ions near the interface end up, and so the interface's dipole. Melting eight pairs again in r²SCAN moved their mean barriers by up to 0.7 eV, and the standard errors leave that out.", "A stack has a gap if r²SCAN gives it over 0.3 eV at its one k-point. The others are averaged in, and the mean is unsound if they are the majority.", "By our own rule, a cell is partly crystallised if its cations' strongest Bragg peak is over half a perfect crystal's. Glassy ones have 0.15 to 0.4 of it, and some lie between.", "The hybrid's gaps of these glasses can miss those of real films by about 2 eV either way. Silica's is 9.9 eV against a measured 8.9 (Afanas'ev and Stesmans, 2000)."], "percent_of_stacks_with_a_gap": 90.0, "channel_gap_ev": 1.329, "values": {"electron_barrier_ev": 2.953, "hole_barrier_ev": 2.164, "insulator_gap_ev": 6.446, "density_g_cm3": 2.873, "optical_permittivity": 2.85}, "standard_errors_of_sampling": {"electron_barrier_ev": 0.117, "hole_barrier_ev": 0.127, "insulator_gap_ev": 0.13, "density_g_cm3": 0.023, "optical_permittivity": 0.016}, "standard_deviation_between_stacks_ev": 0.311, "with_the_glass_edges_from": {"r2scan": {"electron_barrier_ev": 2.227, "hole_barrier_ev": 0.459}, "hse06": {"electron_barrier_ev": 2.495, "hole_barrier_ev": 1.172}, "dielectric_dependent_pbe0_at_rest": {"electron_barrier_ev": 3.126, "hole_barrier_ev": 2.196}}, "tests_of_the_structures": {"stacks": {"calculated": 10, "passed": 10}, "cells_of_the_glass": {"calculated": 6, "passed": 6}}, "definitions": "The barrier for holes is the channel's valence edge less the insulator's, and that for electrons is the insulator's conduction edge less the channel's. By our own rule, the glass's valence edge passes over one filled level for every 20 anions, which in oxides usually puts it 0.2 to 0.7 eV under the highest, and with nitrogen can put it further. Its conduction edge passes over up to as many empty levels that are spread over fewer than ten atoms.", "run_times": ["r²SCAN and HSE06 on the channel's crystal in our DFT code (8 atoms): 28 s on 16 vCPUs (AMD EPYC).", "melt and quench of the insulator on the channel with PET-MAD, 10 runs (254 atoms): 796 to 2,909 s each on 16 vCPUs (AMD EPYC, Intel Xeon).", "r²SCAN relaxation of the stack in our DFT code, 10 runs (254 atoms): 269 to 542 s each on 16 vCPUs (AMD EPYC, Intel Xeon).", "melt, quench and vibrations of the glass with PET-MAD, on its energy's gradient, 6 runs (115 atoms): 4,352 to 6,070 s each on 4 vCPUs (AMD EPYC).", "r²SCAN relaxation of the glass in our DFT code, 6 runs (115 atoms): 104 to 885 s each on 16 vCPUs (AMD EPYC, Intel Xeon).", "levels of the glass in our DFT code, once with HSE06 and twice with dielectric-dependent PBE0, 6 runs (115 atoms): 193 to 770 s each on 16 vCPUs (AMD EPYC, Intel Xeon)."]}